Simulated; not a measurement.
{"formula": "PdPt2F9", "space_group": "C2", "property": "lattice thermal conductivity", "of": {"temperature_K": 300}, "method": {"name": "the phonons' Boltzmann equation with three-phonon, four-phonon and isotope scattering but none by spins, and wave-like tunnelling between branches, on forces from r²SCAN", "program": "The DFT code, phono3py 4.13 and FourPhonon 1.3, with our own scripts for the force constants", "known_error": "In our tests near 300 K, some in PBEsol, crystals that were too anharmonic for this method or had imaginary modes came out at 0.3 to 4 times the measured value."}, "notes": ["Pd and Pt are ordered here on sites with like surroundings, over which a real sample may mix them at random. The conductivity is the ordered model's. Scattering by disorder is left out, so the disordered alloy's may be several times lower, above all where it mixes unlike masses.", "The forces are those of the antiferromagnetic state that was calculated, at 0 K. Heat that the spins carry is left out, and so is their scattering of phonons. That scattering would lower the lattice's part, above all where the spins are disordered. In our test at 300 K, MnF₂, MnO and MnTe, and NiO and Fe₂O₃ with a U, came out at 0.7 to 1.4 times their measured conductivities, but Cr₂O₃ at 3.4 times.", "Wavevectors q are in the reciprocal axes of the conventional cell.", "The values leave out spin–orbit coupling.", "The remaining notes are on the crystal's structure and ground state.", "r²SCAN can choose the wrong magnetic order, or give one to a crystal that really has none."], "caution": "Some of these results are doubtful; see the notes after them.", "values": {"conductivity_W_per_m_K": null}, "structure": {"cell": {"a": 8.876, "b": 4.937, "c": 7.529, "beta": 92.91}, "sites": [["Pd", "2a", 0, 0, 0], ["Pt", "4c", 0.1709, 0.465, 0.6525], ["F", "2b", 0, 0.2999, 0.5], ["F", "4c", 0.0334, 0.6393, 0.8066], ["F", "4c", 0.1651, 0.1158, 0.2007], ["F", "4c", 0.1688, 0.7977, 0.4986], ["F", "4c", 0.1701, 0.1524, 0.8052]], "relaxed_in": "r²SCAN", "starting_structure": "a calculated one, made by putting other elements into a structure from the Materials Project or the Crystallography Open Database and relaxing it with the learned potential PET-OMat"}, "ground_state": {"method": "r²SCAN", "program": "dft", "energy_above_hull_meV_per_atom": 79, "magnetic_order": "antiferromagnetic", "kind_of_order_is_decided_in_this_method": false}, "notes_on_the_results": {"notes": ["The conductivity isn't settled, since at 300 K the calculated widths of its phonons are on average 21.7% of their frequencies, counting none as over 100%, and we trust this perturbation theory only up to 8%. The fitted force constants give no imaginary phonon.", "The solution itself came to 0.63 W/(m K), as a mean over directions. That and the figures below may be far off, and count as no values. In our tests, crystals that were too anharmonic mostly came out at 0.4 to 0.9 times their measured conductivities, but CuI at 4 times. The force constants were fitted to the forces in 70 randomly displaced supercells, with Born charges found by perturbation theory with PBEsol+U, on the crystal as relaxed in that, with a U of 3.5 eV on Pd.", "By direction, the solution came to 0.67 W/(m K) along a, 0.50 along b and 0.70 along c, and its principal values are 0.50, 0.59 and 0.78. The lowest lies along b.", "The heat capacity is 2.54 MJ/(m³ K). In displacements as large as classical thermal motion's, the cubic forces are 19% of the harmonic ones. The strongest bonds set that figure, which says little of a loosely held atom. Over all the modes, most of which carry little heat, the phonons' widths are on average 21.7% of their frequencies. Four-phonon collisions make 31% of the scattering of those that carry the heat.", "Half of the heat is carried by phonons below 47 cm⁻¹, and nine tenths below 238, in a spectrum that reaches 587 and whose widest gap runs from 390 to 464. Half is carried by free paths of over 1.0 nm, in modes that hold 1.4% of the heat capacity. Half is carried by phonons that are faster than 1.7 km/s, and half by those that live longer than 0.56 ps. These medians follow whichever modes still carry the heat, so more scattering can raise them.", "By frequency, in steps of 50 cm⁻¹ from zero, the shares of the heat are 53, 19, 10, 5, 4 and 4%, with 5% above 300. By branch, counted from the lowest at each wavevector, the first 6 carry 9, 27, 27, 2, 2 and 4%, and the other 30 together 29%.", "These are the 8 modes with the largest shares of the heat on this mesh of 770 wavevectors, each with its number of equivalent wavevectors, its frequency, speed and lifetime, and their joint share: branch 3 at q = (1/5, 0, 0), ×2, 25 cm⁻¹, 3.9 km/s, 9.9 ps, 11.1%; branch 3 at q = (1/5, 1/11, 0), ×4, 27 cm⁻¹, 3.2 km/s, 3.1 ps, 3.6%; branch 2 at q = (1/5, 0, 0), ×2, 14 cm⁻¹, 2.7 km/s, 6.5 ps, 3.5%; branch 1 at q = (0, 1/11, 0), ×2, 1 cm⁻¹, 3.4 km/s, 3.1 ps, 2.1%; branch 2 at q = (2/5, 1/11, −1/7), ×4, 35 cm⁻¹, 2.8 km/s, 2.4 ps, 1.5%; branch 1 at q = (1/5, 0, 0), ×2, 11 cm⁻¹, 1.7 km/s, 6.7 ps, 1.4%; branch 3 at q = (0, 0, 1/7), ×2, 22 cm⁻¹, 3.6 km/s, 1.6 ps, 1.2%; branch 2 at q = (2/5, 0, 1/7), ×2, 22 cm⁻¹, 1.5 km/s, 10 ps, 1.0%. The modes nearest Γ also stand for the longer waves that the mesh misses, so their shares, and those of the lowest frequencies, depend on the mesh. The four-phonon rates are sampled at random, so the lifetime and share of a mode that is scattered mostly that way can be far off.", "It would be 19% higher without four-phonon scattering, the same with one isotope of each element, and the same by relaxation times, which treat every collision as resisting the flow. Tunnelling between modes gives 70% of it, or 0.44 W/(m K), which is left out of the shares of the heat above. Our own correction for the longest sound waves, which phono3py's mesh samples poorly, gives 4% of the conductivity. In grains of 100 nm, whose walls scatter every phonon, it is 0.61 W/(m K), or 97% as much. That includes 0.44 W/(m K) of tunnelling, which was calculated again with the walls' scattering added to the modes' widths. Of the heat in those grains, tunnelling aside, half is carried below 50 cm⁻¹ and nine tenths below 249, and the lowest three branches carry 60%. With tunnelling, the conductivity within such a grain is 0.65 W/(m K) along a, 0.50 along b and 0.68 along c. Tunnelling isn't calculated again for the mean values without four-phonon scattering and with one isotope of each element, but is held at 0.44 W/(m K).", "By the fitted force constants, the lowest optical mode at Γ is 48 cm⁻¹, moving the atoms mostly along b, with 77% of its kinetic energy on Pd, 12% on Pt and 11% on F; and the lowest mode of the waves that double the cell, at q = (0, 0, 1/2), is 11 cm⁻¹, moving the atoms mostly along b, with 67% of its kinetic energy on Pt and 32% on F. Under 40 cm⁻¹ the fit can be off by tens of cm⁻¹, and can hide a weak instability. A mode can be low because its atoms are heavy, so these shares needn't show which atom is held most loosely.", "At 300 K its phonons are strongly damped. Heat then also shifts their frequencies, which is left out, and can change the value by a third or more.", "A separate calculation of its harmonic spectrum, by frozen waves, found no imaginary mode at its own wavevectors.", "The remaining notes are on the crystal's structure and ground state.", "The crystal's relaxation began in space group P321 with 12 atoms in the primitive cell, and didn't keep that symmetry.", "The magnetic order is undecided, since the states that were compared may fill their orbitals differently.", "Against the structure on which the magnetic orders were first compared, the lowest one's relaxation strains the crystal by up to 4.7% and shifts atoms by up to 0.24 Å.", "Without a U, the gap in r²SCAN of a compound with moments on an open d shell can be several times too narrow."]}, "run_times": {"this_property": ["Drawing of randomly displaced supercells: 3 s on 4 vCPUs (AMD EPYC).", "r²SCAN single point, 74 runs (spin-polarised): from 53 s (72 atoms, 15 k-points) to 7.2 min (120 atoms, 32 k-points) on 16 vCPUs, summing to 3.9 h.", "PBEsol+U single point, 4 runs (24 atoms, spin-polarised): from 11 s (16 k-points, light settings) to 32 s (36 k-points) on 4 vCPUs (AMD EPYC), summing to 80 s.", "PBEsol+U single point (24 atoms, 120 k-points, spin-polarised): 23 s on 16 vCPUs (AMD EPYC).", "PBEsol+U search for the lowest filling of the orbitals, 2 runs (24 atoms, 9 k-points, spin-polarised, light settings): 11 to 63 s each on 4 vCPUs (AMD EPYC).", "PBEsol+U relaxation (24 atoms, 60 k-points, spin-polarised, 8 steps): 25 s on 16 vCPUs (AMD EPYC).", "PBEsol+U single point with band energies, 2 runs (24 atoms, 120 k-points, spin-polarised): 30 s (bands at 24 k-points) and 43 s (bands at 85 k-points) on 16 vCPUs (AMD EPYC).", "PBEsol+U DFPT permittivity and Born charges with their ground state (24 atoms, 64 k-points, further k-points of its own for the field's response, spin-polarised): 1.9 min on 16 vCPUs (AMD EPYC).", "phono3py and FourPhonon, phonon Boltzmann transport with three-phonon scattering and randomly sampled four-phonon processes, after a fit of force constants to given forces (12 atoms, 770 three-phonon q-points): 8.1 min on 16 vCPUs (AMD EPYC).", "Together these used 65 vCPU-hours."]}}